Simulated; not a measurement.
{"formula": "AgVP2Se6", "space_group": "P1", "property": "Bader charges", "method": {"name": "r²SCAN+rVV10, with Bader's analysis of the density", "program": "our DFT code", "known_error": "In our tests on over 100 crystals, our DFT code's and VASP's mean charges of an element differed by 0.01 e in the median, and by about 0.3 e at most, in perchlorates, where our DFT code's match a calculation with all the electrons."}, "notes": ["A Bader charge is not an oxidation state: in a salt it's usually smaller, and in an alloy it also counts how the atoms share the space.", "Our own script averages the atoms' charges, and gives any maximum of the density on a bond between two like atoms of a non-metal or metalloid to those atoms.", "The remaining notes are on the crystal's structure and ground state.", "Without a U, the gap in r²SCAN+rVV10 of a compound with moments on an open d shell can be several times too narrow.", "r²SCAN+rVV10 can choose the wrong magnetic order, or give one to a crystal that really has none."], "values": {"mean_charges_e": {"Ag": 0.37, "V": 1.37, "P": 0.39, "Se": -0.42}, "mean_basin_volumes_Å3": {"Ag": 19.4, "V": 11.0, "P": 14.7, "Se": 29.1}}, "structure": {"cell": {"a": 6.316, "b": 6.317, "c": 7.021, "alpha": 81.93, "beta": 73.29, "gamma": 60.96}, "sites": [["Ag", "1a", 0, 0, 0], ["V", "1a", 0.6994, 0.7004, 0.9999], ["P", "1a", 0.3045, 0.3453, 0.1646], ["P", "1a", 0.3993, 0.3553, 0.8365], ["Se", "1a", 0.0801, 0.3854, 0.7495], ["Se", "1a", 0.307, 0.9991, 0.2554], ["Se", "1a", 0.4654, 0.6709, 0.7555], ["Se", "1a", 0.5928, 0.3883, 0.2456], ["Se", "1a", 0.7404, 0.0045, 0.7372], ["Se", "1a", 0.9215, 0.6569, 0.2596]], "relaxed_in": "r²SCAN+rVV10", "starting_structure": "a measured one from the Crystallography Open Database"}, "ground_state": {"method": "r²SCAN+rVV10", "program": "our DFT code", "energy_above_hull_meV_per_atom": 0, "magnetic_order": "ferromagnetic", "kind_of_order_is_decided_in_this_method": false}, "notes_on_the_results": {"notes": ["The remaining notes are on the crystal's structure and ground state.", "The crystal's relaxation began in space group C2 with 10 atoms in the primitive cell, and didn't keep that symmetry."]}, "run_times": {"this_property": ["Our DFT code, r²SCAN+rVV10 single point with Bader charges (40 atoms, 72 k-points, spin-polarised): 24 min on 16 vCPUs (AMD EPYC)."]}}